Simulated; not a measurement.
{"series": "Metals at charge +4 in amorphous Al₂O₃", "what_changes": "the metal", "about": "These values are gathered from the members' own records, and the series may have further members that aren't given here. A pair of members is compared in the methods that have both. The methods disagree on it if two put it in opposite orders, each by more than any stated margin, and it's otherwise too close to tell if one is within that margin. Signs are counted likewise. A percentage is null where the mean size is within the margin. Agreement between methods doesn't show that they're right.", "quantities": [{"quantity": "the barrier to moving 10 Å from the lowest site, in eV", "methods_and_checks": ["Plane-wave PAW DFT, at Γ, as means over one to four periodic amorphous cells. The cells were quenched by a learned potential, or built by bond switching with an assumed chemistry and annealed by one, and then relaxed by DFT. r²SCAN found the structures. The other methods are single points at its lowest sites and its one or two highest tops, and may themselves prefer others. DD-PBE0 is PBE0 with 1/ε∞ of exact exchange. The guest is one added atom, and a charge is the whole cell's. The barriers missed their check, as singly charged ions' barriers in SiO₂ and As₂Se₃ were about a quarter too low, and most other films and charges are unchecked. Cells scatter by about 20%, and barriers over 2.8 eV are usually too high, as lower chains are missed."], "members": [{"member": "Zr", "note": "r²SCAN's cells give 4.34, 5.38, 6.37 and 4.62. Some have doubts on their state or path.", "r²SCAN": 5.18, "r²SCAN+rVV10": 5.16, "PBEsol": 4.9, "HSE06": 5.2, "DD-PBE0": 5.31}, {"member": "Hf", "note": "r²SCAN's cells give 4.23, 6.12, 5.94 and 5.53. Some have doubts on their state or path.", "r²SCAN": 5.46, "r²SCAN+rVV10": 5.44, "PBEsol": 5.09, "HSE06": 5.44, "DD-PBE0": 5.57}], "agreement": {"margin": 0.15, "all methods": {"on_each_member's_sign": {"agree": 2, "disagree": 0}, "on_each_pair's_order": {"agree": 1, "disagree": 0}}, "r²SCAN+rVV10 against r²SCAN": {"on_each_member's_sign": {"agree": 2, "disagree": 0}, "on_each_pair's_order": {"agree": 1, "disagree": 0}, "mean_difference": -0.02, "mean_absolute_difference_as_percent_of_the_mean_size": 0.4, "mean_absolute_difference_in_changes_between_members_as_percent_of_their_mean_size": 0.0}, "PBEsol against r²SCAN": {"on_each_member's_sign": {"agree": 2, "disagree": 0}, "on_each_pair's_order": {"agree": 1, "disagree": 0}, "mean_difference": -0.325, "mean_absolute_difference_as_percent_of_the_mean_size": 6.1, "mean_absolute_difference_in_changes_between_members_as_percent_of_their_mean_size": 32.1}, "HSE06 against r²SCAN": {"on_each_member's_sign": {"agree": 2, "disagree": 0}, "on_each_pair's_order": {"agree": 1, "disagree": 0}, "mean_difference": 0.0, "mean_absolute_difference_as_percent_of_the_mean_size": 0.4, "mean_absolute_difference_in_changes_between_members_as_percent_of_their_mean_size": 14.3}, "DD-PBE0 against r²SCAN": {"on_each_member's_sign": {"agree": 2, "disagree": 0}, "on_each_pair's_order": {"agree": 1, "disagree": 0}, "mean_difference": 0.12, "mean_absolute_difference_as_percent_of_the_mean_size": 2.3, "mean_absolute_difference_in_changes_between_members_as_percent_of_their_mean_size": 7.1}}}]}